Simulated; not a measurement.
{"formula": "ErPtSb", "space_group": "F-43m", "property": "orbital make-up of the electronic states", "method": {"name": "r²SCAN, with Löwdin's projections of the states", "program": "our DFT code", "known_error": "In our tests on 61 crystals, our DFT code and VASP agreed within 0.05 eV on a centre and 1 point on a share nine times in ten, but another choice of orbitals often changes a share by 10 to 60% of itself, and typically moves a centre by 0.1 eV, or by 0.3 for an early metal's d and 0.7 for a metal's p."}, "notes": ["Our DFT code projects the states on free atoms' orbitals, made orthogonal by Löwdin's method, and our own script averages over energy, so counts and shares are approximate.", "A shell's centre is the mean energy of the middle 80% of its filled states, over all its element's atoms, and its marks are the means around their 10% and 90% points. Its count includes its share of the bonds, so a formally empty shell has one too.", "Energies are from the valence-band top, and states are counted down to −12 eV, or −17 for Er 5d, Sb 5s and Sb 5p. A shell may have gaps between its marks, so its centre is a mean and needn't be a level. Weight in a distant band can pull a mark far out, and the centre too.", "The shares of the highest filled and the lowest empty state are means over any states that are degenerate with them. Those within 0.3 eV can differ, since a flatter band nearby can outweigh that state.", "The d shell of Er is wide enough to take in part of the neighbours' states, so its weight in the filled states can be too high.", "These states are calculated without spin–orbit coupling, which would split Pt 5d and Sb 5p, and could mix or swap the make-up of the band edges.", "The remaining notes are on the crystal's structure and ground state.", "Er is calculated as trivalent, with its 4f electrons held in the core, so their moment and levels are left out. Its PAW file is pslibrary's, regenerated with an added f projector that was set by agreement with VASP.", "The ground state's band edges weren't searched for again with spin–orbit coupling, so its gap with that may be too wide. The ground state's two gaps alone don't show whether spin–orbit coupling has inverted the bands.", "With spin–orbit coupling a gap in r²SCAN is usually too narrow, unless the bands are inverted, so it needn't be nearer the real one than the gap without.", "The ground state's values with spin–orbit coupling are our DFT code's without it, plus the changes that VASP finds in r²SCAN, since our DFT code can't add it with our PAW files that hold 4f electrons in the core."], "caution": "Some of these results are doubtful; see the notes after them.", "values": {"filled_shells": {"Er 5d": {"electrons_per_atom": 2.2, "centre_eV": -3.2, "lower_mark_eV": null, "upper_mark_eV": -1.0}, "Pt 5d": {"electrons_per_atom": 9.0, "centre_eV": -3.99, "lower_mark_eV": -5.2, "upper_mark_eV": -2.4}, "Sb 5s": {"electrons_per_atom": 1.5, "centre_eV": -10.3, "lower_mark_eV": -11.0, "upper_mark_eV": -5.7}, "Sb 5p": {"electrons_per_atom": 3.6, "centre_eV": -3.64, "lower_mark_eV": -6.0, "upper_mark_eV": -1.3}}, "shares_within_0.3_eV_of_the_valence_band_top_percent": {"Er 5d": 64, "Sb 5p": 23, "Pt 5d": 6, "the rest": 7}, "shares_within_0.3_eV_of_the_conduction_band_bottom_percent": {"Sb 5s": 40, "Er 5d": 17, "Sb 5p": 2, "Pt 5d": 2, "the rest": 40}, "shares_of_the_highest_filled_state_percent": {"Er 5d": 73, "Sb 5p": 17, "Pt 5d": 2, "the rest": 8}, "shares_of_the_lowest_empty_state_percent": {"Sb 5s": 51, "the rest": 49}}, "structure": {"cell": {"a": 6.53}, "sites": [["Er", "4a", 0, 0, 0], ["Pt", "4c", 0.25, 0.25, 0.25], ["Sb", "4b", 0.5, 0.5, 0.5]], "relaxed_in": "r²SCAN", "starting_structure": "a calculated one from the Materials Project"}, "ground_state": {"method": "r²SCAN", "program": "our DFT code", "energy_above_hull_meV_per_atom": 0, "magnetic_order_without_4f_moments": "none"}, "notes_on_the_results": {"notes": ["Part of Er 5d lies far down, among the s bands, which pull its lower mark down to −7.8 eV, so that isn't given as a value.", "At the conduction-band bottom the band is so light that few k-points lie near it, so the shares within 0.3 eV of it may be off by 10 points.", "The rest of the states lies in shells that aren't named, such as most elements' outer s, or in no orbital, as between the atoms. At the conduction-band bottom it is so large that the named shells are a poor description. Most metals' empty p shells aren't projected on, so their neighbours' counts and shares take in part of that weight.", "The remaining notes are on the crystal's structure and ground state.", "Without spin–orbit coupling, a narrow gap in r²SCAN of a compound of Sb, Te, Hg or Tl can be too wide as well as too narrow."]}, "run_times": {"this_property": ["Our DFT code, r²SCAN single point with density of states (3 atoms, 8×8×8 k-mesh, 15×15×15 k-mesh for the density of states): 12 s on 4 vCPUs (AMD EPYC)."]}}